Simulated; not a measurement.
{"film": "amorphous Ga₂O₃", "defect": "one H in an oxygen vacancy", "method": "Plane-wave PAW DFT in VASP 6.6.1, with the potentials In_d, Ga_d_GW, Zn, O and H, at 450 eV, in a periodic amorphous cell of about 72 metal atoms, made self-consistent at the one k-point (¼, ¼, ¼). Each run begins with a rough one in PBEsol, which in a charged cell gives a BRMIX warning, as it starts from neutral atoms. Every run is a single point at a structure that r²SCAN relaxed in our DFT code, in a cell that a learned potential had quenched. A defect's structure is a minimum from a search about one site. It needn't be the lowest there, nor its charge the stable one. The cell has one defect for about 100 O, and a uniform background cancels any charge. Its O are matched to the perfect film's by the least movement, which also names any vacant site, and a distance from the defect is from the nearest of that site and its H. r²SCAN and LAK are meta-GGAs, and HSE06 is a screened hybrid. A shift is a core electron's binding energy, as XPS sees it, less its element's mean in the perfect cell. An initial-state shift has no hole, and is that of the depth of r²SCAN's 1s level, for the metals too. A shift with the hole comes from the cost in total energy of taking an electron from one atom's O 1s, In 3d, Ga 2p or Zn 2p shell and out of the cell, while the valence electrons relax, without spin, and the atoms and the other core electrons are held. That cost less the 1s level's depth is set against its mean over eight O, or two atoms of that metal, drawn at random from the perfect cell, and the difference is added to the initial-state shift. A defect's cell is aligned with the perfect one on the levels of the half of the atoms that lie furthest from the defect. The atoms described are any hydroxyl's O, the nearest metal to any H on metal and, where electrons are trapped, the nearby metal or pair of metals whose spheres gain most s electrons in r²SCAN. Beside an H, those must also match the metals that hold the electrons in our DFT code. If that leaves no O or no metal, the most changed one is added, which is that within 4 Å whose 1s level the defect moves most, up or down. In, Ga and Zn count as bonded to O within 2.65, 2.35 and 2.5 Å, and to H within 2.45, 2.2 and 2.25, and H to O within 1.3.", "film's_making": "The film is modelled by 8 cubic, periodic and stoichiometric cells of 180 atoms, with no surface and no hydrogen of their own. A learned potential cooled each from a melt, at 10 K/ps from 1,900 to 700 K, at no pressure. r²SCAN relaxed the cells to zero pressure, though a cube keeps a shear stress of about 1 GPa, and aged them: it put a vacancy (neutral, and +2) or a proton at each O, or a hydride beside each metal atom, relaxed, undid that and relaxed again, and kept any form that was over 0.04 eV lower with no O–O or metal–metal bond. A wider search can still find lower ones. A sputtered or ALD film isn't made so, and its structure may differ.", "known_errors": "An initial-state shift can have the wrong sign beside a defect: in our first 450 or so defects, r²SCAN's hole added 0.4 to 1.0 eV at a hydroxyl, and took 0.3 to 1.0 eV from a metal with trapped electrons, 0.2 ± 0.1 from a hydride's metal and 0.1 ± 0.2 from an O beside a vacancy. Beside a charged defect that was alone, with no free carriers, the shifts would be roughly 0.2 eV higher for each positive charge and lower for each negative one, which can be 100% of them, and that isn't added. The few drawn atoms leave the zero of the shifts with a hole unsure by about 0.04 eV, or 8% of a shift of 0.5 eV. In five defects' cells, a cutoff of 600 eV or four k-points moved r²SCAN's shifts by at most 0.01 eV, or 2% of their mean size. Between gases, such shifts were within about 5% of those of PySCF with all electrons, though each metal had only two or three gases. No larger cell was tried, and no second code has repeated a film.", "lab_check": "Against hydroxyls' measured O 1s shifts in eight crystalline hydroxides and oxyhydroxides, r²SCAN's were 14% (0.16 eV) off on average, mostly too small, which passes our bar of 25%. LAK's and HSE06's were 12% off. In amorphous InGaZnO₄, ZnGa₂O₄ and ZnAl₂O₄, seven separations of O 1s from a metal's line, less the same in that metal's own oxide, were 92% (0.23 eV) off in r²SCAN, which misses that bar, though the sources themselves scatter by 0.1 to 0.3 eV. The shifts of metal–metal bonds in GaSe and InSe had the right sign and were 33% too small, but are too few for a test. No shift at a vacancy or a hydride was checked.", "series": "XPS shifts: single H atoms in oxygen vacancies in amorphous Ga₂O₃", "cell": {"name": "cell 1, site 108", "atoms_with_no_defect": "Ga72 O108", "side_Å": 12.95, "film's_density_g/cm³": 5.26}, "charge": "−1", "hydrogen_is": "H on metal", "metals_about_the_vacant_site_in_the_perfect_film": "Ga3", "atoms_within_4_Å_of_the_defect_or_described_below,_by_their_numbers_in_this_cell,_xyz_in_Å": "the vacant site: -2.41 -0.55 0.57; H 179: 0.00 0.00 0.00; Ga 56: -3.45 -0.57 0.12; Ga 28: -0.92 0.64 -1.03; Ga 55: -2.06 -1.17 2.04; O 98: -2.76 0.46 -1.33; O 148: -0.57 0.14 2.32; O 91: -0.68 -1.02 -2.21; O 99: 2.53 -0.64 -0.10; O 168: 1.52 2.19 -0.23; O 108: -1.44 2.26 0.15; O 73: -4.95 0.28 0.98; O 161: -4.10 -2.14 -0.85; Ga 33: -0.96 1.93 1.86; O 160: -4.37 -1.98 2.40; O 147: -0.24 2.09 -2.24; O 93: -1.56 -3.32 -0.49; O 89: -1.42 -3.00 2.25; O 149: -2.64 -0.67 3.79; Ga 66: 1.11 -0.13 3.08; Ga 4: 3.08 1.07 0.60; Ga 3: 1.73 1.94 -2.08; O 84: 1.77 0.20 -2.92; Ga 1: -5.05 -0.36 2.78; Ga 52: 2.55 -2.08 1.14; O 111: 1.43 -1.87 2.68; Ga 21: -3.37 -3.82 -0.55; O 170: 1.21 -3.35 0.54; Ga 34: -0.74 -2.84 -2.11; O 129: 0.67 2.69 2.32; O 120: 2.66 0.62 2.40; Ga 9: 3.14 -0.55 -1.85; Ga 51: 0.28 -0.60 -3.72; Ga 62: -0.47 -3.86 0.90; O 106: -5.31 0.27 -2.00; Ga 49: -3.65 1.10 -2.81", "about_this_form": ["Its H is bonded as at charge +1, and metals nearby trap the two further electrons. Except in Ga-rich films with no In, such forms nearly always lie over their site's form at +1 in HSE06, even with the Fermi level at the conduction edge."], "atoms": [{"line": "O 1s of atom 160", "is": "the most changed O within 4 Å", "neighbours_(and_how_many_O_each_metal_has)": "Ga at 1.78 Å (4 O), Ga at 1.81 Å (4 O)", "from_the_defect_Å": 3.04, "in_the_perfect_film": "Ga at 1.84 Å (4 O), Ga at 1.86 Å (4 O), Ga at 2.03 Å (5 O)", "moved_from_there_Å": 0.22, "initial-state_shift_in_r²SCAN_eV": -0.77, "of_which_the_change_from_the_perfect_film_eV": -0.8, "shift_with_the_hole_eV": {"r²SCAN": -0.88, "LAK": -0.88, "HSE06": -0.91}}, {"line": "Ga 2p of atom 28", "is": "the nearest metal to an H on metal", "neighbours": "O at 1.87, 2.00, 2.05 and 2.06 Å; H at 1.52 Å; nearest metal Ga at 3.03 Å", "from_the_defect_Å": 1.52, "in_the_perfect_film": "O at 1.83, 1.85, 1.85 and 1.90 Å; nearest metal Ga at 2.80 Å", "moved_from_there_Å": 0.6, "initial-state_shift_in_r²SCAN_eV": -0.37, "of_which_the_change_from_the_perfect_film_eV": -0.56, "shift_with_the_hole_eV": {"r²SCAN": -0.51, "LAK": -0.48, "HSE06": -0.57}}, {"line": "Ga 2p of atom 55", "is": "a metal with a share of the trapped electrons", "neighbours": "O at 1.91, 1.95 and 2.01 Å; nearest metal Ga at 2.45 Å", "from_the_defect_Å": 1.63, "in_the_perfect_film": "O at 1.81, 1.86, 1.88, 2.03 and 2.25 Å; nearest metal Ga at 3.07 Å", "moved_from_there_Å": 0.3, "s_electrons_gained_in_r²SCAN": 0.13, "initial-state_shift_in_r²SCAN_eV": 0.36, "of_which_the_change_from_the_perfect_film_eV": -0.06, "shift_with_the_hole_eV": {"r²SCAN": -0.02, "LAK": -0.02, "HSE06": -0.07}}, {"line": "Ga 2p of atom 56", "is": "a metal with a share of the trapped electrons", "neighbours": "O at 1.91, 1.93 and 1.95 Å; nearest metal Ga at 2.45 Å", "from_the_defect_Å": 1.14, "in_the_perfect_film": "O at 1.89, 1.90, 1.90, 1.93 and 2.01 Å; nearest metal Ga at 2.72 Å", "moved_from_there_Å": 0.81, "s_electrons_gained_in_r²SCAN": 0.12, "initial-state_shift_in_r²SCAN_eV": 0.29, "of_which_the_change_from_the_perfect_film_eV": 0.32, "shift_with_the_hole_eV": {"r²SCAN": -0.08, "LAK": -0.08, "HSE06": -0.12}}], "other_atoms_within_4_Å": {"columns": "the atom (and its neighbours), its distance from the defect in Å, its initial-state shift in r²SCAN, and the change in that from the perfect film, in eV", "rows": ["O 98 (Ga3) 2.19 -0.02 0.00", "O 148 (Ga3) 2.39 0.07 0.20", "O 91 (Ga3) 2.53 -0.63 -0.76", "O 99 (Ga3) 2.61 -0.11 0.02", "O 168 (Ga3) 2.68 -0.35 -0.02", "O 108 (Ga3) 2.68 -0.36 -0.57", "O 73 (Ga3) 2.70 0.16 0.04", "O 161 (Ga3) 2.72 0.45 0.25", "Ga 33 (4 O) 2.84 0.17 0.04", "O 147 (Ga4, was Ga3) 3.07 0.57 0.48", "O 93 (Ga3) 3.09 0.39 0.26", "O 89 (Ga3) 3.13 0.65 -0.09", "O 149 (Ga3) 3.22 0.07 -0.19", "Ga 66 (4 O) 3.28 0.03 0.13", "Ga 4 (6 O) 3.31 -0.34 0.17", "Ga 3 (5 O) 3.32 0.14 0.17", "O 84 (Ga3) 3.42 0.37 0.08", "Ga 1 (4 O) 3.45 -0.24 -0.14", "Ga 52 (5 O) 3.48 -0.17 0.07", "O 111 (Ga3) 3.57 0.10 0.10", "Ga 21 (4 O) 3.59 0.46 0.15", "O 170 (Ga3) 3.61 -0.06 0.11", "Ga 34 (4 O, was 5 O) 3.61 -0.10 0.00", "O 129 (Ga3) 3.62 0.33 0.04", "O 120 (Ga3) 3.63 -0.54 0.09", "Ga 9 (4 O) 3.69 0.21 0.02", "Ga 51 (4 O) 3.77 -0.14 -0.09", "Ga 62 (4 O) 3.84 0.15 0.05", "O 106 (Ga3, was Ga4) 3.96 -0.58 -0.15", "Ga 49 (5 O, was 4 O) 3.97 -0.18 -0.12"]}, "initial-state_shifts_in_r²SCAN_of_the_cell's_107_O": {"mean_change_from_the_perfect_film_of_the_19_within_4_Å_eV": -0.05, "greatest_eV": {"here": 0.75, "at_the_same_sites_in_the_perfect_film": 0.75}, "number_over_+0.8_eV": {"here": 0, "at_the_same_sites_in_the_perfect_film": 0}}, "rough_addition_to_the_shifts_beside_the_defect_if_it_were_alone,_with_no_background_or_free_carriers,_as_a_point_charge_in_the_film's_calculated_static_permittivity_eV": -0.23, "mean_seconds_for_one_hole_on_16_vCPUs,_with_the_last_two_starting_from_r²SCAN's_orbitals": {"the start in PBEsol": 261, "r²SCAN": 354, "LAK": 366, "HSE06": 2418}, "run_times": ["r²SCAN ground state, with core levels and field gradients, in VASP, 2 runs (180 atoms): 492 to 732 s each on 16 vCPUs (AMD EPYC).", "single points with a core hole in r²SCAN, then LAK, then HSE06, in VASP, 4 runs (180 atoms): 2,702 to 4,129 s each on 16 vCPUs (AMD EPYC, Intel Xeon).", "LAK ground state, with core levels and field gradients, in VASP (180 atoms): 748 s on 16 vCPUs (AMD EPYC).", "HSE06 ground state, with core levels and field gradients, in VASP (180 atoms): 2,459 s on 16 vCPUs (Intel Xeon)."]}